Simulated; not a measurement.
{"material": "amorphous SiO₂/largely crystalline HfO₂ with an oxide layer of 75% Al and 25% Eu", "family": "dipole layers between amorphous silica and largely crystalline hafnia", "design": {"dopant": "Eu", "codopant": "Al", "share": 75}, "added_cations_1e14_per_cm2": {"Al": 5.44, "Eu": 1.81}, "method": "Learned potentials made this structure. NEP89 quenched the two films, and PET-MAD relaxed them, and then, with every mass set to 25 u, melted the middle of the stack at 5000 K, held it at 3200 K for 4.5 ps, cooled it to 1400 K in 9 ps and then to 100 K, and relaxed it. r²SCAN in VASP at 420 eV (PAW, Γ point, dipole correction) then relaxed it for up to 12 steps, towards 0.12 eV/Å. Atoms tagged 0 stayed where the potentials put them, and those tagged 2 moved as one body. A threshold shift is the vacuum step of a blank, which is the same stack with a layer of HfO₂, less this stack's. The learned potential is poor for open 4f shells, so it melted Y in place of Eu, and only the DFT relaxation tells the two apart. There Eu is trivalent, with its 4f electrons held in the core, so their levels are left out of the gap. Our DFT code has no PAW file of Eu, Gd or Yb with 4f in the core, so VASP calculated these cells. The undoped ones are our DFT code's.", "check_against_measurements": "This method missed its check: for six elements, differences between mean shifts were 0.32 V off, where 0.25 was allowed and predicting no change gives 0.44. That supports a large change's direction, and not its size. The other quantities are unchecked. Measured with Al alone, in other stacks: +40 mV for each 10¹⁴/cm² (Suarez-Segovia et al., IEEE Electron Device Letters), and +0.12 V for 0.56 nm of its oxide (Zheng et al., IEEE Transactions on Electron Devices, 2022). No measured shift was compared for Eu.", "limits": "There is no silicon channel, gate metal or fixed charge, and the layer was put at the interface by hand. The potentials have no explicit long-range electrostatics. PET-MAD's energies favour large dipoles more than r²SCAN's do, so it probably exaggerates differences between layers. The slab's free faces can set its gap. The melt's height is fixed by an assumed volume for each oxide, which the added thickness mostly repeats.", "note": "This is one small glass. Its step scatters from glass to glass by 0.6 to 1.2 V, depending on the layer, so only the mean of many is a prediction. A state's shares are of its weight inside VASP's PAW spheres, and another division would give other shares.", "zero_of_the_shifts": "The blank only adds HfO₂ to HfO₂, which should shift nothing, yet its vacuum step lies 0.26 ± 0.05 V from that of the stack with no layer, for an unknown cause. So the zero of these shifts is unsure by about that much, and those from the blank were mostly more negative than the measured ones.", "threshold_shift_of_all_cells_V": {"mean": 0.061, "standard_error": 0.088, "cells": 125, "mean_from_the_stack_with_no_layer": 0.329}, "r2SCAN": {"vacuum_step_hafnia_less_silica_eV": -3.109, "slab_gap_eV": 3.223, "highest_filled_state_shares": {"Si": 0.01, "O": 0.98, "Hf": 0.0, "Eu": 0.01, "Al": 0.0}, "lowest_empty_state_shares": {"Si": 0.0, "O": 0.15, "Hf": 0.85, "Eu": 0.0, "Al": 0.0}, "threshold_shift_V": 0.967, "largest_force_left_eV_per_angstrom": 0.856, "dopants": {"Al": {"effective_coordination_number": 4.15, "oxygen_bond_angstrom": 1.786, "share_of_its_oxygens_on_Si": 0.35, "share_of_its_oxygens_on_Hf": 0.5}, "Eu": {"effective_coordination_number": 4.44, "oxygen_bond_angstrom": 2.278, "share_of_its_oxygens_on_Si": 0.25, "share_of_its_oxygens_on_Hf": 0.5}}, "Si_O_Si_bridges": 43, "oxygens_on_one_Si": 10, "O_O_bonds": 0}, "structure_from_the_learned_potentials": {"cell_angstrom": [10.5, 10.5, 29.0], "elements": "Si Si O O O Si O Si Si O O Si O O Si O O O O O O Si O O Si Si Si Si O O O Si O O O O Si O Si O O O O O Si O O O Si O O Si O Si O O Si O O O Si O Si O O O O O Si O Si O Hf O Hf O O O O O O O O O Hf Hf Hf Hf O O O O O O O Hf Hf Hf O O O O O Hf Hf O O O O Hf O Hf O O O Hf O Hf Hf O Hf O O Hf O O O O Hf Hf Hf O Hf O O O O O Hf O Hf O O O Eu Eu O Al O Al Al O O Al Al O O O O O O O Al O", "tags": "11010011101110000100101101000010011000100000001101111100010111110011101111111111112121212122211211222122222122221212212212121221212111212111122211111111111111111111", "positions_angstrom": [[7.095, 0.876, 15.316], [5.835, 7.626, 9.725], [6.332, 1.3, 5.355], [2.021, 4.638, 13.248], [5.314, 8.679, 8.563], [4.929, 1.329, 6.209], [1.861, 0.98, 10.734], [7.333, 3.8, 10.576], [8.767, 1.11, 11.614], [9.841, 3.925, 7.082], [3.159, 5.157, 10.488], [8.902, 3.479, 14.876], [0.617, 3.111, 11.638], [1.359, 10.039, 5.602], [8.41, 9.022, 7.55], [3.289, 8.158, 5.782], [5.456, 6.79, 6.579], [5.785, 3.991, 10.138], [3.045, 9.826, 7.795], [9.927, 9.384, 7.12], [4.393, 7.258, 10.351], [8.284, 3.799, 7.544], [4.021, 1.312, 12.421], [7.729, 2.362, 11.295], [10.483, 0.13, 6.247], [0.546, 7.194, 11.601], [7.74, 1.018, 6.13], [6.879, 6.454, 7.273], [4.402, 2.863, 6.289], [0.426, 1.409, 7.117], [9.831, 1.123, 10.394], [3.821, 6.833, 6.561], [3.861, 0.31, 5.519], [5.655, 3.806, 12.7], [6.188, 6.235, 13.766], [8.003, 7.577, 6.944], [0.567, 2.962, 7.509], [3.082, 6.84, 8.04], [0.654, 2.038, 10.453], [7.867, 2.301, 7.116], [8.279, 9.181, 9.142], [9.19, 0.723, 5.376], [6.716, 6.516, 8.892], [3.444, 5.372, 5.935], [4.472, 10.071, 8.568], [1.948, 3.514, 6.934], [10.154, 3.711, 13.91], [4.224, 0.006, 10.104], [2.856, 9.693, 6.165], [6.029, 8.137, 15.982], [7.641, 4.968, 11.698], [3.013, 6.622, 9.723], [6.865, 8.024, 10.908], [6.754, 4.897, 13.095], [8.104, 3.951, 9.136], [0.556, 2.949, 9.127], [3.469, 4.04, 6.884], [0.021, 5.68, 11.946], [7.447, 10.14, 6.912], [7.695, 10.076, 14.546], [4.202, 4.046, 9.904], [3.657, 2.578, 10.136], [0.585, 4.33, 12.668], [1.321, 7.781, 12.906], [3.98, 4.497, 8.39], [5.157, 0.792, 7.743], [1.605, 7.214, 10.314], [8.011, 10.182, 11.522], [3.462, 1.189, 10.923], [7.414, 4.981, 6.848], [8.291, 8.811, 10.725], [9.677, 8.06, 11.197], [7.482, 7.028, 19.488], [8.654, 7.205, 15.254], [7.35, 1.565, 19.502], [2.204, 3.798, 16.3], [5.983, 5.668, 19.357], [9.375, 4.233, 16.296], [1.011, 6.05, 15.167], [9.22, 9.511, 16.427], [0.391, 7.452, 17.592], [8.781, 5.786, 18.511], [2.247, 9.636, 23.636], [5.717, 8.112, 19.928], [2.244, 2.952, 22.11], [2.154, 3.783, 18.248], [5.744, 8.201, 22.116], [0.435, 6.865, 19.454], [3.995, 6.798, 21.63], [5.654, 2.772, 19.999], [9.246, 9.632, 23.641], [7.494, 9.32, 21.823], [2.244, 1.576, 23.583], [8.929, 0.346, 19.213], [4.044, 2.658, 17.907], [3.997, 0.287, 23.208], [2.156, 9.46, 17.248], [9.341, 3.82, 18.338], [2.245, 6.826, 23.586], [0.495, 9.32, 21.82], [0.498, 6.799, 21.629], [7.396, 3.105, 18.089], [0.495, 4.07, 21.818], [5.745, 2.953, 22.111], [7.496, 0.286, 23.209], [2.243, 4.385, 23.637], [7.493, 6.8, 21.63], [3.908, 8.12, 17.912], [3.994, 1.549, 21.627], [7.495, 5.536, 23.209], [0.497, 1.548, 21.625], [9.245, 2.952, 22.11], [9.315, 8.014, 19.969], [5.746, 4.381, 23.64], [5.785, 0.238, 19.337], [3.995, 5.536, 23.211], [7.496, 1.548, 21.626], [5.605, 9.334, 17.716], [0.496, 5.536, 23.208], [9.246, 6.823, 23.583], [0.56, 1.038, 19.516], [3.995, 4.07, 21.822], [7.59, 8.507, 18.114], [9.245, 8.202, 22.114], [2.216, 7.623, 19.953], [3.998, 9.322, 21.819], [9.245, 1.572, 23.579], [0.626, 4.945, 18.89], [2.246, 8.202, 22.113], [4.03, 1.308, 19.488], [0.496, 0.287, 23.206], [3.581, 5.133, 18.69], [4.093, 6.894, 19.475], [2.417, 0.175, 19.457], [5.744, 9.63, 23.645], [0.416, 2.454, 18.102], [9.246, 4.383, 23.638], [2.295, 2.658, 19.977], [5.542, 4.182, 18.109], [5.587, 5.259, 16.53], [9.969, 6.272, 16.24], [5.746, 1.57, 23.578], [7.496, 4.07, 21.82], [5.742, 6.821, 23.586], [3.403, 1.744, 15.923], [10.146, 0.208, 14.826], [5.775, 1.538, 14.677], [4.909, 2.462, 13.389], [7.628, 4.203, 14.308], [2.775, 4.644, 14.794], [9.229, 9.399, 18.184], [0.465, 9.805, 18.421], [9.14, 2.78, 20.037], [5.35, 6.521, 15.27], [2.058, 7.27, 14.423], [9.567, 1.097, 13.013], [1.564, 0.6, 16.09], [6.72, 0.37, 16.827], [3.842, 3.246, 14.527], [3.974, 0.054, 17.306], [2.026, 8.618, 15.522], [3.581, 6.317, 14.844], [7.776, 8.656, 15.641], [8.481, 1.926, 15.372]]}, "structure_after_r2SCAN": {"cell_angstrom": [10.5, 10.5, 29.0], "elements": "Si Si O O O Si O Si Si O O Si O O Si O O O O O O Si O O Si Si Si Si O O O Si O O O O Si O Si O O O O O Si O O O Si O O Si O Si O O Si O O O Si O Si O O O O O Si O Si O Hf O Hf O O O O O O O O O Hf Hf Hf Hf O O O O O O O Hf Hf Hf O O O O O Hf Hf O O O O Hf O Hf O O O Hf O Hf Hf O Hf O O Hf O O O O Hf Hf Hf O Hf O O O O O Hf O Hf O O O Eu Eu O Al O Al Al O O Al Al O O O O O O O Al O", "tags": "11010011101110000100101101000010011000100000001101111100010111110011101111111111112121212122211211222122222122221212212212121221212111212111122211111111111111111111", "positions_angstrom": [[6.692, 1.039, 15.291], [5.809, 7.607, 9.712], [6.332, 1.3, 5.355], [1.758, 4.305, 13.104], [5.314, 8.679, 8.563], [4.929, 1.329, 6.209], [1.703, 1.027, 10.819], [7.247, 3.776, 10.495], [8.625, 1.135, 11.59], [9.841, 3.925, 7.082], [3.116, 5.156, 10.476], [8.437, 3.53, 14.664], [0.108, 3.096, 11.526], [1.359, 10.039, 5.602], [8.41, 9.022, 7.55], [3.289, 8.158, 5.782], [5.456, 6.79, 6.579], [5.732, 3.846, 9.999], [3.045, 9.826, 7.795], [9.927, 9.384, 7.12], [4.367, 7.233, 10.336], [8.284, 3.799, 7.544], [3.729, 1.472, 12.519], [7.582, 2.369, 11.288], [10.483, 0.13, 6.247], [0.481, 7.241, 11.438], [7.74, 1.018, 6.13], [6.879, 6.454, 7.273], [4.402, 2.863, 6.289], [0.426, 1.409, 7.117], [9.675, 1.068, 10.348], [3.821, 6.833, 6.561], [3.861, 0.31, 5.519], [5.143, 4.038, 12.425], [5.917, 6.347, 13.592], [8.003, 7.577, 6.944], [0.567, 2.962, 7.509], [3.082, 6.84, 8.04], [0.477, 2.018, 10.413], [7.867, 2.301, 7.116], [8.279, 9.181, 9.142], [9.19, 0.723, 5.376], [6.716, 6.516, 8.892], [3.444, 5.372, 5.935], [4.472, 10.071, 8.568], [1.948, 3.514, 6.934], [9.658, 4.004, 13.73], [4.122, 0.051, 10.113], [2.856, 9.693, 6.165], [5.564, 8.249, 15.708], [7.401, 4.982, 11.603], [2.988, 6.603, 9.683], [6.812, 8.015, 10.912], [6.374, 4.986, 12.88], [8.104, 3.951, 9.136], [0.556, 2.949, 9.127], [3.469, 4.04, 6.884], [-0.051, 5.741, 11.813], [7.447, 10.14, 6.912], [7.122, 10.254, 14.42], [4.143, 4.019, 9.904], [3.535, 2.58, 10.135], [0.289, 4.322, 12.522], [1.253, 7.912, 12.695], [3.98, 4.497, 8.39], [5.157, 0.792, 7.743], [1.555, 7.205, 10.196], [7.925, 10.17, 11.54], [3.32, 1.219, 10.949], [7.414, 4.981, 6.848], [8.214, 8.823, 10.704], [9.602, 8.09, 11.136], [6.755, 6.95, 19.159], [8.386, 7.489, 14.723], [6.698, 1.529, 18.953], [1.551, 3.725, 15.9], [5.222, 5.609, 19.112], [8.808, 4.438, 16.03], [0.844, 6.041, 14.749], [8.585, 9.533, 16.278], [-0.344, 7.248, 17.16], [8.174, 5.673, 18.624], [1.549, 9.601, 23.237], [4.984, 8.084, 19.543], [1.547, 2.917, 21.711], [1.502, 3.714, 17.837], [5.047, 8.166, 21.717], [-0.307, 6.788, 19.059], [3.298, 6.763, 21.231], [5.005, 2.744, 19.581], [8.549, 9.598, 23.241], [6.797, 9.285, 21.424], [1.547, 1.541, 23.184], [8.335, 0.332, 18.96], [3.4, 2.659, 17.535], [3.3, 0.252, 22.808], [1.624, 9.515, 17.141], [8.721, 3.839, 18.029], [1.548, 6.792, 23.186], [-0.202, 9.285, 21.421], [-0.2, 6.764, 21.23], [6.753, 3.21, 17.712], [-0.203, 4.035, 21.418], [5.048, 2.918, 21.711], [6.799, 0.251, 22.81], [1.545, 4.35, 23.238], [6.796, 6.765, 21.23], [3.284, 8.13, 17.576], [3.296, 1.514, 21.227], [6.798, 5.501, 22.81], [-0.2, 1.513, 21.225], [8.548, 2.917, 21.711], [8.63, 8.029, 19.602], [5.049, 4.346, 23.24], [5.129, 0.204, 19.076], [3.297, 5.501, 22.812], [6.799, 1.513, 21.226], [4.98, 9.287, 17.539], [-0.202, 5.501, 22.809], [8.548, 6.788, 23.184], [-0.13, 1.008, 19.145], [3.298, 4.035, 21.423], [6.909, 8.503, 17.894], [8.548, 8.167, 21.715], [1.512, 7.564, 19.546], [3.301, 9.288, 21.42], [8.548, 1.537, 23.18], [0.047, 4.89, 18.57], [1.549, 8.168, 21.714], [3.415, 1.33, 19.108], [-0.201, 0.252, 22.807], [2.9, 5.148, 18.169], [3.375, 6.828, 19.096], [1.785, 0.189, 19.084], [5.047, 9.595, 23.245], [-0.254, 2.432, 17.751], [8.548, 4.348, 23.238], [1.648, 2.643, 19.602], [4.899, 4.201, 17.739], [5.265, 5.491, 16.388], [9.629, 6.284, 15.556], [5.049, 1.535, 23.178], [6.798, 4.035, 21.421], [5.045, 6.786, 23.186], [2.892, 1.716, 15.468], [9.857, -0.092, 14.655], [5.38, 1.721, 14.665], [4.613, 2.749, 13.387], [7.073, 4.089, 14.08], [2.356, 4.773, 14.634], [8.569, 9.328, 18.02], [-0.151, 9.641, 18.221], [8.455, 2.736, 19.651], [4.989, 6.618, 15.047], [1.818, 7.443, 14.248], [9.365, 1.179, 13.027], [1.003, 0.643, 16.058], [6.292, 0.575, 16.853], [3.71, 3.59, 14.676], [3.459, 0.09, 17.036], [1.359, 8.711, 15.328], [3.257, 6.452, 14.646], [7.275, 8.74, 15.297], [8.067, 2.041, 15.3]]}, "run_times": ["melt and quench of 2 cells with the learned potential PET-MAD, 64 runs (164 atoms): 3,118 to 6,490 s each on 4 vCPUs (AMD EPYC).", "r²SCAN relaxation in VASP, 128 runs (164 atoms): 824 to 10,440 s each on 16 vCPUs (AMD EPYC, Intel Xeon).", "HSE06 single point in VASP, 4 runs (164 atoms): 1,146 to 2,116 s each on 16 vCPUs (AMD EPYC)."]}